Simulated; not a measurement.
{"formula": "TcAl6", "space_group": "Cmcm", "property": "Seebeck coefficient against doping and temperature", "of": {"carriers": "electrons"}, "method": {"name": "Boltzmann equation at a constant relaxation time, on r²SCAN's bands with spin–orbit coupling", "program": "The DFT code and BoltzTraP2 26.3.1", "known_error": "In our tests on six undoped semimetals at 300 K, it had the wrong sign in four, and missed the measured coefficients by 9 to 177 μV/K. In later tests with the DFT code on ScAs and WSi₂, whose bands overlap by over 1 eV, it had the right signs, and missed their small coefficients by up to 7 μV/K. Our only test on a doped crystal whose bands overlap by over 0.1 eV in r²SCAN was Cu₃SbSe₄, which is really a semiconductor, and there it missed measured coefficients by up to 340 μV/K."}, "notes": ["Each mass is that of one parabolic band with as many electrons and the same conductivity or Seebeck coefficient. Those are of the electrons alone, and count the undoped crystal's own among them.", "The values without an axis are for grains of all orientations side by side.", "While one sign of carrier conducts, the coefficient depends on how the relaxation time changes with energy, and not on its length. The second set of values has scattering in proportion to the density of states, which in doped crystals missed measurements by more, nearly always falling short, and sometimes had the wrong sign. Among undoped semimetals it had the measured sign in CoSi, NbP, NbAs, TaAs and ScAs, but on r²SCAN's bands not in Fe₂VAl.", "Doping only moves the Fermi level in the static crystal's bands, which is crude at 10²¹ per cm³. Phonon drag and polarons are left out, and whether the crystal can be so doped or so heated isn't calculated."], "caution": "Some of these results are doubtful; see the notes after them.", "structure": {"cell": {"a": 7.585, "b": 6.549, "c": 8.958}, "sites": [["Tc", "4c", 0, 0.0423, 0.25], ["Al", "8e", 0.1761, 0, 0], ["Al", "8f", 0, 0.3652, 0.1002], ["Al", "8g", 0.1815, 0.7083, 0.25]], "relaxed_in": "r²SCAN", "starting_structure": "a calculated one from the Materials Project"}, "values": {"seebeck_coefficient_microvolt_per_K": null}, "ground_state": {"method": "r²SCAN", "program": "dft", "energy_above_hull_meV_per_atom": 14, "magnetic_order": "none"}, "notes_on_the_results": {"notes": ["The interpolation misses further points by about 15 meV, which is more than our check allows. So the figures are only a guide, and aren't counted as this crystal's values.", "The undoped crystal's own electrons and holes change the coefficient by 10 μV/K or more up to 10²¹ per cm³ at 300 K, up to 10²¹ at 600 K and up to 10²¹ at 900 K, and the second set's often at heavier doping and lower temperature too. Those values, of which some even have their sign reversed, hang on the overlap, and on giving electrons and holes the same relaxation time.", "The bands have an overlap of 1.56 eV, against an overlap of 1.50 eV without spin–orbit coupling. A narrow gap or an overlap can change much with the method, and these results with it.", "Within 0.3 eV of their bottom, the conduction bands have minima at a point near k = (0.01, 0.18, 0.5) (2 valleys) and at a point near k = (0.33, 0.03, 0.5) (2 valleys). Here k is in the reciprocal axes of the conventional cell. Valleys with a barrier of under 15 meV between them count as one.", "BoltzTraP2 interpolated the bands from 781 k-points that symmetry leaves distinct, and misses further points in and around the overlap by about 15 meV.", "If the real crystal has a gap, even HSE06 may leave it too narrow or closed, since the structure was relaxed without one, which can move the bonds that set it.", "The undoped values hang on the overlap, and the coefficient above all on the assumption that electrons and holes have the same relaxation time.", "The highest power factor is sought among the dopings of 10¹⁷ to 10²¹ per cm³ that give the coefficient the carriers' own sign, and leave the Fermi level within 0.5 eV of the overlap. At 300, 600 and 900 K it is still rising at one of those limits. At 300, 600 and 900 K its coefficient is under 100 μV/K in size, so the carriers' own conduction of heat would leave a poor thermoelectric."]}, "run_times": {"this_property": ["r²SCAN+SOC single point with band energies, 4 runs (14 atoms, 256 k-points): from 15 s (bands at 42 k-points) to 39 s (bands at 246 k-points) on 16 vCPUs (AMD EPYC), summing to 2.0 min.", "BoltzTraP2, band interpolation and Boltzmann transport (14 atoms, 14 bands, 781 irreducible k-points): 20 s on 4 vCPUs (AMD EPYC).", "BoltzTraP2, band interpolation and search for valleys (14 atoms, 14 bands, 781 irreducible k-points): 15 s on 4 vCPUs (AMD EPYC).", "Together these used 34 vCPU-minutes."]}}